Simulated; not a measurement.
{"material": "β-Ga₂O₃/β-Al₁.₂₅In₀.₅Ga₀.₂₅O₃ on β-Ga₂O₃(001)", "family": "junctions of β-Ga₂O₃'s alloys", "design": {"substrate": "beta-Ga2O3", "face": "001", "first": "beta-Ga2O3", "second": "beta-Al1.25In0.5Ga0.25O3"}, "junction": "β-Ga₂O₃/β-Al₁.₂₅In₀.₅Ga₀.₂₅O₃ on β-Ga₂O₃(001)", "structure": "β-gallia", "substrate": "β-Ga₂O₃", "face": "(001)", "method": {"program": "dft", "version": "0.2.0 for most permittivities and relaxations of superlattices", "settings": "PAW at 520 eV. Each layer is relaxed in r²SCAN as a strained bulk crystal. Its band edges are those of a dielectric-dependent hybrid, which is PBE0 with its share of exact exchange set once to the inverse of the layer's electronic permittivity in r²SCAN. r²SCAN adds the shifts from a finer k-mesh and from spin–orbit coupling. The potentials at the atoms of an r²SCAN superlattice line up the two layers, whose middles are held while the interfaces relax, and the barriers are the mean of its two interfaces'."}, "check_against_measurements": {"summary": "The barrier for electrons was compared with 10 measured junctions of β-(Al,Ga)₂O₃ on β-Ga₂O₃ (Bhuiyan et al., 2020, 2021 and 2023; Wakabayashi et al., 2018), each a valence offset from photoemission plus measured gaps, with up to 52% Al, which was rounded to eighths. Its mean error was 0.07 eV in a value and 0.12 eV in a change between two junctions, but nine of the ten come from one laboratory and are uncertain by 0.15 to 0.2 eV, and four are on (100), which isn't offered here since its calculated value depends by up to 0.2 eV on where the alloy's cell is cut. The barrier for holes, on which the type of alignment rests, failed its check, and the face's effect, alloys with In or more Al, other substrates and the gaps are unchecked.", "properties": {"barrier for electrons": {"bar": "met", "least_change_taken_as_resolved": "0.2 eV"}}, "failed": {"barrier for holes": "an error in a change of 0.133 eV, against a bar of 0.06 and 0.125 for predicting no change"}}, "warnings": "An alloy is one small ordered cell, the interfaces are undoped, and the atoms don't vibrate. Whether a layer could be grown, or would relax its strain, separate or take another structure, is untested.", "definitions": "The barrier for electrons is the second layer's conduction edge less the first's, and that for holes is the first's valence edge less the second's. Of the four methods, the last is the result, and the only one that the check against measurements speaks of. The substrate only sets the lattice in the plane. Strain is positive under tension, against a lattice that in an alloy is interpolated linearly between calculated ones.", "barriers_from_the_first_layer_into_the_second_eV": {"r²SCAN": {"electrons": 0.388, "holes": -0.128}, "HSE06": {"electrons": 0.288, "holes": -0.103}, "dielectric-dependent hybrid": {"electrons": 0.412, "holes": 0.144}, "that hybrid with spin–orbit coupling": {"electrons": 0.412, "holes": 0.145}}, "calculated_alignment": "straddling (type I)", "layers": [{"material": "β-Ga₂O₃", "is_an_ordered_model_of_an_alloy": false, "strains_along_the_cell_vectors_in_the_plane_percent": [0.0, 0.0], "principal_strains_in_the_plane_percent": [0.0, 0.0], "strain_along_the_growth_percent": -0.01, "mean_bonds_A": {"Ga–O": 1.998, "Ga–O in tetrahedra": 1.844}, "electronic_permittivity_r2scan": 3.77, "share_of_exact_exchange": 0.265, "orbitals_of_the_edges_r2scan": {"valence": {"O 2p": 0.986, "Ga 4p": 0.005, "Ga 3d": 0.007}, "conduction": {"O 2s": 0.318, "O 2p": 0.009, "Ga 4s": 0.66, "Ga 4p": 0.012}}, "gap_eV": {"r²SCAN": 3.023, "HSE06": 4.17, "dielectric-dependent hybrid": 5.04, "that hybrid with spin–orbit coupling": 5.041}, "structure_before_relaxing_A": {"symbols": ["O", "O", "O", "O", "O", "O", "O", "O", "O", "O", "O", "O", "Ga", "Ga", "Ga", "Ga", "Ga", "Ga", "Ga", "Ga"], "cell": [[12.254, 0.0, 0.0], [0.0, 3.039, 0.0], [-1.386625, 0.0, 5.641077]], "positions": [[1.869381, 0.0, 0.620518], [7.996381, 1.5195, 0.620518], [5.721621, 0.0, 1.449757], [11.848621, 1.5195, 1.449757], [9.528103, 0.0, 2.465151], [3.401103, 1.5195, 2.465151], [1.339272, 0.0, 3.175926], [7.466272, 1.5195, 3.175926], [5.145753, 0.0, 4.19132], [-0.981247, 1.5195, 4.19132], [8.997993, 0.0, 5.020559], [2.870993, 1.5195, 5.020559], [7.65224, 0.0, 1.771298], [1.52524, 1.5195, 1.771298], [3.215135, 0.0, 3.869779], [9.342135, 1.5195, 3.869779], [10.866882, 0.0, 1.156421], [4.739882, 1.5195, 1.156421], [0.000493, 0.0, 4.484656], [6.127493, 1.5195, 4.484656]]}, "structure_after_relaxing_A": {"symbols": ["O", "O", "O", "O", "O", "O", "O", "O", "O", "O", "O", "O", "Ga", "Ga", "Ga", "Ga", "Ga", "Ga", "Ga", "Ga"], "cell": [[12.254, 0.0, 0.0], [0.0, 3.039, 0.0], [-1.386338, 0.0, 5.640738]], "positions": [[1.861229, -0.0, 0.615715], [7.988229, 1.5195, 0.615715], [5.726313, -0.0, 1.445238], [11.853313, 1.5195, 1.445238], [9.524832, -0.0, 2.462098], [3.397832, 1.5195, 2.462098], [1.34283, -0.0, 3.178639], [7.46983, 1.5195, 3.178639], [5.141349, -0.0, 4.1955], [-0.985651, 1.5195, 4.1955], [9.006433, -0.0, 5.025023], [2.879433, 1.5195, 5.025023], [7.636168, -0.0, 1.773907], [1.509168, 1.5195, 1.773907], [3.231494, -0.0, 3.866831], [9.358494, 1.5195, 3.866831], [10.86025, -0.0, 1.157464], [4.73325, 1.5195, 1.157464], [0.007411, -0.0, 4.483274], [6.134411, 1.5195, 4.483274]]}}, {"material": "β-Al₁.₂₅In₀.₅Ga₀.₂₅O₃", "is_an_ordered_model_of_an_alloy": true, "strains_along_the_cell_vectors_in_the_plane_percent": [-0.69, -0.43], "principal_strains_in_the_plane_percent": [-0.69, -0.43], "strain_along_the_growth_percent": 0.92, "mean_bonds_A": {"In–O": 2.135, "Al–O": 1.969, "Al–O in tetrahedra": 1.781, "Ga–O in tetrahedra": 1.822}, "electronic_permittivity_r2scan": 3.32, "share_of_exact_exchange": 0.301, "orbitals_of_the_edges_r2scan": {"valence": {"O 2p": 0.969, "Al 3p": 0.018}, "conduction": {"O 2s": 0.272, "O 2p": 0.116, "In 5s": 0.272, "In 5p": 0.021, "Al 3s": 0.169, "Al 3p": 0.009, "Ga 4s": 0.139}}, "gap_eV": {"r²SCAN": 3.283, "HSE06": 4.355, "dielectric-dependent hybrid": 5.596, "that hybrid with spin–orbit coupling": 5.597}, "structure_before_relaxing_A": {"symbols": ["O", "O", "O", "O", "O", "O", "O", "O", "O", "O", "O", "O", "In", "Al", "In", "Al", "Al", "Al", "Al", "Ga"], "cell": [[12.254, 0.0, 0.0], [0.0, 3.039, 0.0], [-1.306911, 0.0, 5.666721]], "positions": [[1.87815, 0.0, 0.623339], [8.00515, 1.5195, 0.623339], [5.742108, 0.0, 1.456347], [11.869108, 1.5195, 1.456347], [9.562938, 0.0, 2.476357], [3.435938, 1.5195, 2.476357], [1.384151, 0.0, 3.190364], [7.511151, 1.5195, 3.190364], [5.204981, 0.0, 4.210374], [-0.922019, 1.5195, 4.210374], [9.068939, 0.0, 5.043382], [2.941939, 1.5195, 5.043382], [7.67727, 0.0, 1.77935], [1.55027, 1.5195, 1.77935], [3.269819, 0.0, 3.887371], [9.396819, 1.5195, 3.887371], [10.883223, 0.0, 1.161678], [4.756223, 1.5195, 1.161678], [0.063865, 0.0, 4.505043], [6.190865, 1.5195, 4.505043]]}, "structure_after_relaxing_A": {"symbols": ["O", "O", "O", "O", "O", "O", "O", "O", "O", "O", "O", "O", "In", "Al", "In", "Al", "Al", "Al", "Al", "Ga"], "cell": [[12.254, 0.0, 0.0], [0.0, 3.039, 0.0], [-1.25733, 0.0, 5.699802]], "positions": [[1.678451, -0.0, 0.550338], [8.138955, 1.5195, 0.585813], [5.563626, 0.0, 1.431339], [11.833098, 1.5195, 1.427798], [9.790646, -0.0, 2.593938], [3.294132, 1.5195, 2.249157], [1.210639, -0.0, 3.105833], [7.735974, 1.5195, 3.429571], [5.360716, 0.0, 4.21446], [-0.826198, 1.5195, 4.266295], [9.326272, -0.0, 5.14044], [2.916772, 1.5195, 5.178685], [7.698885, -0.0, 1.913306], [1.407946, 1.5195, 1.674383], [3.253232, 0.0, 3.8092], [9.605943, 1.5195, 4.008226], [10.952068, -0.0, 1.193914], [4.674655, 1.5195, 1.132131], [0.041026, -0.0, 4.501493], [6.309859, 1.5195, 4.591696]]}}], "superlattice": {"thicknesses_A": {"β-Al₁.₂₅In₀.₅Ga₀.₂₅O₃": 14.2, "β-Ga₂O₃": 14.1}, "atoms_held": [1, 4, 7, 10, 13, 16, 19, 21, 23, 25, 26, 28, 31, 34, 37, 39, 41, 44, 46, 48, 51, 53, 54, 56, 58, 60, 63, 66, 69, 72, 75, 78, 80, 82, 85, 88, 91, 93, 95, 98], "structure_before_relaxing_A": {"symbols": ["O", "O", "O", "O", "O", "O", "O", "O", "O", "O", "O", "O", "O", "O", "O", "O", "O", "O", "O", "O", "O", "O", "O", "O", "O", "O", "O", "O", "O", "O", "In", "In", "In", "Al", "Al", "Al", "In", "In", "Al", "Al", "Al", "Al", "Al", "Al", "Al", "Al", "Al", "Al", "Ga", "Ga", "O", "O", "O", "O", "O", "O", "O", "O", "O", "O", "O", "O", "O", "O", "O", "O", "O", "O", "O", "O", "O", "O", "O", "O", "O", "O", "O", "O", "O", "O", "Ga", "Ga", "Ga", "Ga", "Ga", "Ga", "Ga", "Ga", "Ga", "Ga", "Ga", "Ga", "Ga", "Ga", "Ga", "Ga", "Ga", "Ga", "Ga", "Ga"], "cell": [[12.254, 0.0, 0.0], [0.0, 3.039, 0.0], [5.64483, 0.0, 28.35135]], "positions": [[1.678451, 0.0, 0.550338], [12.675121, 0.0, 6.25014], [11.417791, 0.0, 11.949942], [8.138955, 1.5195, 0.585813], [6.881625, 1.5195, 6.285615], [5.624295, 1.5195, 11.985417], [5.563626, 0.0, 1.431339], [4.306296, 0.0, 7.131141], [3.048966, 0.0, 12.830943], [11.833098, 1.5195, 1.427798], [10.575768, 1.5195, 7.1276], [9.318438, 1.5195, 12.827402], [9.790646, 0.0, 2.593938], [8.533316, 0.0, 8.29374], [7.275986, 0.0, 13.993542], [3.294132, 1.5195, 2.249157], [2.036802, 1.5195, 7.948959], [13.033472, 1.5195, 13.648761], [1.210639, 0.0, 3.105833], [12.207309, 0.0, 8.805635], [7.735974, 1.5195, 3.429571], [6.478644, 1.5195, 9.129373], [5.360716, 0.0, 4.21446], [4.103386, 0.0, 9.914262], [11.427802, 1.5195, 4.266295], [10.170472, 1.5195, 9.966097], [9.326272, 0.0, 5.14044], [8.068942, 0.0, 10.840242], [2.916772, 1.5195, 5.178685], [13.913442, 1.5195, 10.878487], [7.698885, 0.0, 1.913306], [6.441555, 0.0, 7.613108], [5.184225, 0.0, 13.31291], [1.407946, 1.5195, 1.674383], [12.404616, 1.5195, 7.374185], [11.147286, 1.5195, 13.073987], [3.253232, 0.0, 3.8092], [1.995902, 0.0, 9.509002], [9.605943, 1.5195, 4.008226], [8.348613, 1.5195, 9.708028], [10.952068, 0.0, 1.193914], [9.694738, 0.0, 6.893716], [8.437408, 0.0, 12.593518], [4.674655, 1.5195, 1.132131], [3.417325, 1.5195, 6.831933], [14.413995, 1.5195, 12.531735], [12.295026, 0.0, 4.501493], [11.037696, 0.0, 10.201295], [6.309859, 1.5195, 4.591696], [5.052529, 1.5195, 10.291498], [10.278735, 0.0, 17.685589], [8.892397, 0.0, 23.326327], [4.151735, 1.5195, 17.685589], [15.019397, 1.5195, 23.326327], [14.143819, 0.0, 18.515112], [12.757481, 0.0, 24.15585], [8.016819, 1.5195, 18.515112], [6.630481, 1.5195, 24.15585], [5.688338, 0.0, 19.531972], [16.556, 0.0, 25.17271], [11.815338, 1.5195, 19.531972], [10.429, 1.5195, 25.17271], [11.146674, 0.0, 14.607775], [9.760336, 0.0, 20.248513], [8.373998, 0.0, 25.889251], [5.019674, 1.5195, 14.607775], [15.887336, 1.5195, 20.248513], [14.500998, 1.5195, 25.889251], [14.945193, 0.0, 15.624636], [13.558855, 0.0, 21.265374], [12.172517, 0.0, 26.906112], [8.818193, 1.5195, 15.624636], [7.431855, 1.5195, 21.265374], [6.045517, 1.5195, 26.906112], [6.556277, 0.0, 16.454159], [5.169939, 0.0, 22.094897], [16.037601, 0.0, 27.735635], [12.683277, 1.5195, 16.454159], [11.296939, 1.5195, 22.094897], [9.910601, 1.5195, 27.735635], [3.799674, 0.0, 18.843781], [14.667336, 0.0, 24.484519], [9.926674, 1.5195, 18.843781], [8.540336, 1.5195, 24.484519], [13.035338, 0.0, 15.295967], [11.649, 0.0, 20.936705], [10.262662, 0.0, 26.577443], [6.908338, 1.5195, 15.295967], [5.522, 1.5195, 20.936705], [16.389662, 1.5195, 26.577443], [7.023756, 0.0, 18.227338], [5.637418, 0.0, 23.868076], [13.150756, 1.5195, 18.227338], [11.764418, 1.5195, 23.868076], [9.811255, 0.0, 15.91241], [8.424917, 0.0, 21.553148], [7.038579, 0.0, 27.193886], [3.684255, 1.5195, 15.91241], [14.551917, 1.5195, 21.553148], [13.165579, 1.5195, 27.193886]]}, "structure_after_relaxing_A": {"symbols": ["O", "O", "O", "O", "O", "O", "O", "O", "O", "O", "O", "O", "O", "O", "O", "O", "O", "O", "O", "O", "O", "O", "O", "O", "O", "O", "O", "O", "O", "O", "In", "In", "In", "Al", "Al", "Al", "In", "In", "Al", "Al", "Al", "Al", "Al", "Al", "Al", "Al", "Al", "Al", "Ga", "Ga", "O", "O", "O", "O", "O", "O", "O", "O", "O", "O", "O", "O", "O", "O", "O", "O", "O", "O", "O", "O", "O", "O", "O", "O", "O", "O", "O", "O", "O", "O", "Ga", "Ga", "Ga", "Ga", "Ga", "Ga", "Ga", "Ga", "Ga", "Ga", "Ga", "Ga", "Ga", "Ga", "Ga", "Ga", "Ga", "Ga", "Ga", "Ga"], "cell": [[12.254, 0.0, 0.0], [0.0, 3.039, 0.0], [5.64483, 0.0, 28.35135]], "positions": [[1.727717, -0.0, 0.650405], [12.675121, 0.0, 6.25014], [11.453596, 0.0, 11.958653], [8.06971, 1.5195, 0.490343], [6.881625, 1.5195, 6.285615], [5.615399, 1.5195, 11.969769], [5.530032, -0.0, 1.424444], [4.306296, 0.0, 7.131141], [2.99306, -0.0, 12.781735], [11.846146, 1.5195, 1.420188], [10.575768, 1.5195, 7.1276], [9.352591, 1.5195, 12.869531], [9.774441, -0.0, 2.582666], [8.533316, 0.0, 8.29374], [7.211343, 0.0, 13.90699], [3.306874, 1.5195, 2.256832], [2.036802, 1.5195, 7.948959], [13.057143, 1.5195, 13.768695], [1.218166, -0.0, 3.127678], [12.207309, 0.0, 8.805635], [7.720323, 1.5195, 3.393014], [6.478644, 1.5195, 9.129373], [5.363671, -0.0, 4.233182], [4.103386, 0.0, 9.914262], [11.422533, 1.5195, 4.251357], [10.170472, 1.5195, 9.966097], [9.326272, 0.0, 5.14044], [8.087136, 0.0, 10.843256], [2.916772, 1.5195, 5.178685], [13.864544, 1.5195, 10.878584], [7.685442, 0.0, 1.840587], [6.441555, 0.0, 7.613108], [5.087833, -0.0, 13.264429], [1.416466, 1.5195, 1.746209], [12.404616, 1.5195, 7.374185], [11.211626, 1.5195, 13.095477], [3.282283, 0.0, 3.812662], [1.995902, 0.0, 9.509002], [9.58475, 1.5195, 3.998781], [8.348613, 1.5195, 9.708028], [10.951064, -0.0, 1.214836], [9.694738, 0.0, 6.893716], [8.461027, 0.0, 12.584959], [4.66353, 1.5195, 1.088018], [3.417325, 1.5195, 6.831933], [14.35399, 1.5195, 12.546653], [12.295026, 0.0, 4.501493], [11.048173, 0.0, 10.204468], [6.309859, 1.5195, 4.591696], [5.047823, 1.5195, 10.28164], [10.312168, 0.0, 17.690586], [8.892397, 0.0, 23.326327], [4.124731, 1.5195, 17.690337], [15.019397, 1.5195, 23.326327], [14.143819, 0.0, 18.515112], [12.766093, -0.0, 24.165865], [8.016819, 1.5195, 18.515112], [6.634384, 1.5195, 24.133151], [5.688338, 0.0, 19.531972], [16.561541, -0.0, 25.190938], [11.815338, 1.5195, 19.531972], [10.419035, 1.5195, 25.163271], [11.091365, 0.0, 14.497482], [9.760336, 0.0, 20.248513], [8.364055, -0.0, 25.893767], [5.006661, 1.5195, 14.766876], [15.887336, 1.5195, 20.248513], [14.52506, 1.5195, 25.897732], [14.874691, -0.0, 15.563234], [13.558855, 0.0, 21.265374], [12.137052, -0.0, 26.885695], [8.87819, 1.5195, 15.671787], [7.431855, 1.5195, 21.265374], [6.057881, 1.5195, 26.865271], [6.61419, 0.0, 16.456064], [5.169939, 0.0, 22.094897], [16.1315, 0.0, 27.839883], [12.657142, 1.5195, 16.405315], [11.296939, 1.5195, 22.094897], [9.904613, 1.5195, 27.738634], [3.799674, 0.0, 18.843781], [14.698245, 0.0, 24.488041], [9.926674, 1.5195, 18.843781], [8.531096, 1.5195, 24.48055], [12.944238, -0.0, 15.203795], [11.649, 0.0, 20.936705], [10.232757, -0.0, 26.564354], [6.999896, 1.5195, 15.313522], [5.522, 1.5195, 20.936705], [16.395814, 1.5195, 26.650227], [7.032422, 0.0, 18.232332], [5.637418, 0.0, 23.868076], [13.132122, 1.5195, 18.200095], [11.764418, 1.5195, 23.868076], [9.862669, 0.0, 15.907133], [8.424917, 0.0, 21.553148], [7.021776, -0.0, 27.203674], [3.584026, 1.5195, 15.957085], [14.551917, 1.5195, 21.553148], [13.136268, 1.5195, 27.120738]]}}, "run_times": ["r²SCAN relaxation of a strained layer in the DFT code (20 atoms): 25 s on 16 vCPUs (AMD EPYC).", "r²SCAN bands and permittivity of a strained layer in the DFT code (20 atoms): 334 s on 16 vCPUs (AMD EPYC).", "r²SCAN, HSE06, dielectric-dependent hybrid and spin–orbit levels of a strained layer in the DFT code (20 atoms): 135 s on 16 vCPUs (Intel Xeon).", "r²SCAN relaxation of a strained layer in the DFT code (20 atoms): 49 s on 16 vCPUs (Intel Xeon).", "r²SCAN bands and permittivity of a strained layer in the DFT code (20 atoms): 275 s on 16 vCPUs (Intel Xeon).", "r²SCAN, HSE06, dielectric-dependent hybrid and spin–orbit levels of a strained layer in the DFT code (20 atoms): 227 s on 16 vCPUs (Intel Xeon).", "r²SCAN relaxation of the superlattice (100 atoms): 119 s on 16 vCPUs (Intel Xeon)."]}